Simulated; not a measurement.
{"material": "amorphous SiO₂/largely crystalline HfO₂ with an oxide layer of 75% Mo and 25% Ti", "family": "dipole layers between amorphous silica and largely crystalline hafnia", "design": {"dopant": "Mo", "codopant": "Ti", "share": 25}, "added_cations_1e14_per_cm2": {"Mo": 5.44, "Ti": 1.81}, "method": "Learned potentials made this structure. NEP89 quenched the two films, and PET-MAD relaxed them, and then, with every mass set to 25 u, melted the middle of the stack at 5000 K, held it at 3200 K for 4.5 ps, cooled it to 1400 K in 9 ps and then to 100 K, and relaxed it. r²SCAN at 500 eV (PAW, Γ point, dipole correction) then relaxed it for up to 12 steps, towards 0.12 eV/Å. Atoms tagged 0 stayed where the potentials put them, and those tagged 2 moved as one body. The undoped stacks' and crystalline oxides' values were calculated beforehand in the DFT code, with the same PAW files. A threshold shift is the vacuum step of a blank, which is the same stack with a layer of HfO₂, less this stack's.", "check_against_measurements": "This method missed its check: for six elements, differences between mean shifts were 0.32 V off, where 0.25 was allowed and predicting no change gives 0.44. That supports a large change's direction, and not its size. The other quantities are unchecked. No measured shift was compared for Mo. Measured with Ti alone, in other stacks: about +0.25 V for 1 nm of its oxide (Maeng et al., Applied Physics Letters 96, 082905, 2010).", "limits": "There is no silicon channel, gate metal or fixed charge, and the layer was put at the interface by hand. The potentials have no explicit long-range electrostatics. PET-MAD's energies favour large dipoles more than r²SCAN's do, so it probably exaggerates differences between layers. The slab's free faces can set its gap. The melt's height is fixed by an assumed volume for each oxide, which the added thickness mostly repeats.", "note": "This is one small glass. Its step scatters from glass to glass by 0.6 to 1.2 V, depending on the layer, so only the mean of many is a prediction. A state's shares are as the DFT code divides it among the atoms, and another division would give other shares.", "zero_of_the_shifts": "The blank only adds HfO₂ to HfO₂, which should shift nothing, yet its vacuum step lies 0.26 ± 0.05 V from that of the stack with no layer, for an unknown cause. So the zero of these shifts is unsure by about that much, and those from the blank were mostly more negative than the measured ones.", "threshold_shift_of_all_cells_V": {"mean": -0.298, "standard_error": 0.073, "cells": 119, "mean_from_the_stack_with_no_layer": -0.015}, "r2SCAN": {"vacuum_step_hafnia_less_silica_eV": -1.047, "slab_gap_eV": 2.191, "highest_filled_state_shares": {"O": 0.96, "Si": 0.0, "Hf": 0.04, "Mo": 0.0, "Ti": 0.0}, "lowest_empty_state_shares": {"O": 0.37, "Si": 0.0, "Hf": 0.03, "Mo": 0.54, "Ti": 0.05}, "threshold_shift_V": -0.473, "largest_force_left_eV_per_angstrom": 0.075, "dopants": {"Mo": {"effective_coordination_number": 3.87, "oxygen_bond_angstrom": 1.773, "share_of_its_oxygens_on_Si": 0.04, "share_of_its_oxygens_on_Hf": 0.68}, "Ti": {"effective_coordination_number": 5.29, "oxygen_bond_angstrom": 1.95, "share_of_its_oxygens_on_Si": 0.08, "share_of_its_oxygens_on_Hf": 0.75}}, "Si_O_Si_bridges": 47, "oxygens_on_one_Si": 2, "O_O_bonds": 0}, "structure_from_the_learned_potentials": {"cell_angstrom": [10.5, 10.5, 31.0], "elements": "O Si O Si O O O Si O O Si Si O O Si Si O Si O Si O O O O O O Si O O Si Si O Si O O O O O O O O O Si O Si Si Si Si O O O O O O O O Si Si O O O O Si Si O O Si O O O O Si O O Hf O Hf O O O O O O O Hf Hf O Hf O O O O O O O O O O O Hf O Hf O O O Hf Hf O Hf O Hf O O O O Hf O O O O O Hf Hf Hf O Hf O Hf O O O O O Hf Hf O Hf Hf Hf O Hf O Hf O Mo O O O O O Mo Ti Mo Mo O O O O O Ti O O O O O O O O O Mo O Mo O O", "tags": "100110101110011100010110001110011100100000011001011110001000101100111110121121111111111222122111222222212111222122212121222111112221211222211122111111111111111111111111111111", "positions_angstrom": [[5.874, 1.106, 12.265], [8.084, 5.656, 6.897], [2.458, 1.23, 8.093], [1.428, 2.378, 11.449], [4.064, 6.103, 10.221], [4.621, 7.228, 5.802], [2.184, 3.142, 10.193], [8.967, 0.831, 7.481], [3.998, 7.358, 12.54], [5.679, 8.142, 10.732], [3.628, 3.708, 12.951], [7.81, 8.662, 7.098], [7.625, 8.585, 8.732], [8.241, 6.681, 10.76], [3.159, 6.378, 11.547], [6.575, 9.133, 9.833], [8.011, 5.58, 8.525], [2.859, 3.557, 6.064], [8.404, 7.239, 6.57], [8.139, 6.576, 12.367], [5.014, 1.647, 7.54], [8.767, 8.009, 12.801], [10.497, 2.952, 12.063], [6.356, 9.006, 6.466], [0.539, 3.223, 8.262], [4.599, 8.04, 8.265], [6.181, 2.524, 11.55], [9.357, 4.353, 10.324], [6.558, 6.639, 12.769], [5.016, 5.669, 6.216], [3.93, 6.607, 8.692], [7.54, 9.772, 10.955], [1.239, 7.384, 9.527], [2.884, 5.022, 12.353], [9.648, 1.973, 6.533], [4.716, 5.544, 7.794], [1.187, 0.937, 10.707], [10.43, 6.488, 9.249], [6.643, 5.344, 6.132], [5.637, 10.237, 9.055], [2.336, 6.854, 8.449], [2.965, 3.714, 7.675], [6.07, 1.26, 8.687], [7.721, 2.979, 11.868], [5.524, 7.825, 12.321], [10.417, 3.417, 6.743], [4.815, 8.59, 6.736], [8.676, 9.471, 12.09], [9.85, 0.458, 8.776], [10.027, 9.739, 11.307], [8.142, 0.036, 13.207], [2.556, 2.49, 12.641], [1.784, 7.073, 11.039], [3.967, 4.629, 5.469], [7.546, 1.38, 8.039], [0.984, 8.976, 9.341], [6.527, 0.098, 13.313], [3.644, 0.997, 6.951], [3.87, 9.921, 6.521], [9.304, 4.615, 6.512], [5.046, 3.516, 12.153], [1.226, 3.705, 5.76], [9.052, 5.797, 9.699], [9.121, 3.817, 11.823], [8.76, 9.914, 6.693], [3.258, 1.998, 5.704], [0.259, 10.304, 9.977], [5.806, 9.15, 13.215], [5.986, 2.274, 9.955], [8.881, 5.168, 12.784], [5.285, 8.815, 16.378], [2.073, 2.758, 8.628], [8.849, 5.156, 21.589], [3.215, 9.095, 23.709], [5.214, 3.188, 19.166], [8.164, 2.442, 21.829], [1.462, 7.981, 23.995], [1.055, 5.324, 21.445], [1.411, 8.011, 21.924], [6.116, 0.682, 14.799], [9.246, 3.604, 19.32], [10.417, 9.062, 17.446], [4.51, 10.414, 21.396], [8.419, 7.734, 21.835], [3.125, 1.53, 21.277], [2.877, 4.964, 21.667], [6.556, 4.455, 20.24], [10.213, 0.068, 25.098], [8.462, 4.165, 25.524], [4.961, 4.165, 25.531], [10.116, 8.423, 19.888], [8.464, 1.359, 25.472], [1.465, 9.419, 25.521], [10.273, 6.519, 16.971], [6.705, 3.609, 17.669], [7.052, 9.769, 20.463], [10.212, 9.095, 23.708], [8.462, 9.417, 25.523], [4.962, 6.608, 25.474], [3.214, 5.315, 25.1], [10.21, 1.318, 23.513], [3.215, 0.064, 25.1], [1.46, 6.609, 25.466], [4.977, 2.444, 21.807], [1.459, 1.361, 25.47], [0.787, 9.998, 19.296], [10.286, 6.838, 21.377], [9.643, 0.572, 19.515], [6.713, 0.066, 25.1], [3.215, 3.845, 23.709], [8.461, 2.73, 23.998], [7.82, 8.94, 17.925], [6.709, 3.846, 23.71], [3.214, 1.318, 23.518], [4.963, 9.416, 25.527], [0.27, 4.677, 18.155], [6.707, 6.569, 23.518], [2.589, 8.756, 19.247], [6.71, 9.097, 23.708], [1.952, 2.971, 21.871], [10.212, 6.567, 23.513], [8.461, 7.98, 23.997], [6.711, 5.314, 25.102], [7.879, 0.345, 18.762], [3.206, 6.684, 20.511], [6.746, 7.82, 20.752], [5.06, 7.931, 21.838], [3.182, 8.684, 21.189], [1.466, 4.167, 25.523], [3.214, 6.568, 23.516], [4.966, 1.359, 25.476], [3.867, 4.251, 20.11], [8.464, 6.606, 25.467], [6.441, 7.42, 17.427], [3.371, 6.978, 18.522], [10.214, 3.843, 23.708], [4.963, 7.978, 23.999], [1.464, 2.729, 23.996], [10.214, 5.315, 25.097], [4.097, 3.325, 17.407], [6.273, 0.868, 21.55], [3.612, 0.764, 16.308], [4.962, 2.728, 24.0], [6.711, 1.32, 23.516], [5.194, 0.094, 16.258], [1.869, 0.008, 20.934], [2.516, 8.003, 16.815], [2.14, 5.49, 17.801], [7.335, 3.508, 14.911], [5.962, 0.709, 17.674], [2.403, 2.214, 17.756], [9.393, 7.595, 18.422], [8.175, 3.851, 20.697], [7.745, 4.231, 16.372], [3.953, 3.963, 14.551], [1.522, 0.675, 17.759], [3.682, 1.713, 19.251], [8.326, 8.943, 15.346], [0.66, 8.06, 14.681], [3.485, 4.704, 16.175], [7.722, 6.847, 19.066], [7.414, 6.026, 16.311], [10.462, 0.226, 14.898], [6.723, 1.795, 19.787], [5.29, 7.64, 19.043], [1.399, 3.091, 18.928], [2.13, 5.755, 15.18], [1.906, 3.197, 16.374], [4.604, 6.039, 16.962], [1.26, 7.117, 15.939], [10.182, 6.087, 19.387], [9.457, 10.017, 16.052], [8.591, 0.886, 16.913], [9.511, 3.996, 16.699]]}, "structure_after_r2SCAN": {"cell_angstrom": [10.5, 10.5, 31.0], "elements": "O Si O Si O O O Si O O Si Si O O Si Si O Si O Si O O O O O O Si O O Si Si O Si O O O O O O O O O Si O Si Si Si Si O O O O O O O O Si Si O O O O Si Si O O Si O O O O Si O O Hf O Hf O O O O O O O Hf Hf O Hf O O O O O O O O O O O Hf O Hf O O O Hf Hf O Hf O Hf O O O O Hf O O O O O Hf Hf Hf O Hf O Hf O O O O O Hf Hf O Hf Hf Hf O Hf O Hf O Mo O O O O O Mo Ti Mo Mo O O O O O Ti O O O O O O O O O Mo O Mo O O", "tags": "100110101110011100010110001110011100100000011001011110001000101100111110121121111111111222122111222222212111222122212121222111112221211222211122111111111111111111111111111111", "positions_angstrom": [[5.907, 1.122, 12.421], [8.084, 5.656, 6.897], [2.458, 1.23, 8.093], [1.437, 2.346, 11.412], [4.054, 6.053, 10.207], [4.621, 7.228, 5.802], [2.18, 3.159, 10.186], [8.967, 0.831, 7.481], [4.026, 7.264, 12.523], [5.702, 8.088, 10.698], [3.629, 3.595, 12.926], [7.81, 8.662, 7.098], [7.625, 8.585, 8.732], [8.231, 6.626, 10.75], [3.16, 6.298, 11.544], [6.574, 9.13, 9.832], [8.011, 5.58, 8.525], [2.859, 3.557, 6.064], [8.404, 7.239, 6.57], [8.183, 6.547, 12.356], [5.014, 1.647, 7.54], [8.851, 7.978, 12.713], [10.514, 2.91, 12.04], [6.356, 9.006, 6.466], [0.539, 3.223, 8.262], [4.599, 8.04, 8.265], [6.207, 2.481, 11.597], [9.385, 4.328, 10.31], [6.607, 6.615, 12.768], [5.016, 5.669, 6.216], [3.93, 6.607, 8.692], [7.522, 9.775, 10.971], [1.244, 7.376, 9.533], [2.899, 4.95, 12.385], [9.648, 1.973, 6.533], [4.716, 5.544, 7.794], [1.232, 0.922, 10.644], [10.43, 6.488, 9.249], [6.643, 5.344, 6.132], [5.637, 10.237, 9.055], [2.336, 6.854, 8.449], [2.965, 3.714, 7.675], [6.07, 1.26, 8.687], [7.747, 2.956, 11.856], [5.539, 7.752, 12.282], [10.417, 3.417, 6.743], [4.815, 8.59, 6.736], [8.675, 9.466, 12.088], [9.85, 0.458, 8.776], [10.01, 9.83, 11.314], [8.116, -0.073, 13.289], [2.571, 2.385, 12.583], [1.794, 7.026, 11.038], [3.967, 4.629, 5.469], [7.546, 1.38, 8.039], [0.984, 8.976, 9.341], [6.501, 0.01, 13.394], [3.644, 0.997, 6.951], [3.87, 9.921, 6.521], [9.304, 4.615, 6.512], [5.057, 3.493, 12.139], [1.226, 3.705, 5.76], [9.064, 5.771, 9.691], [9.146, 3.789, 11.807], [8.76, 9.914, 6.693], [3.258, 1.998, 5.704], [0.26, 10.306, 9.964], [5.76, 9.092, 13.155], [5.995, 2.203, 10.007], [8.923, 5.136, 12.772], [5.216, 8.138, 16.217], [2.073, 2.758, 8.628], [8.696, 4.26, 21.581], [3.033, 8.227, 23.705], [5.054, 2.416, 19.118], [7.97, 1.567, 21.824], [1.281, 7.113, 23.99], [0.899, 4.505, 21.329], [1.219, 7.174, 21.924], [6.034, 0.332, 14.939], [9.073, 2.733, 19.297], [10.264, 8.262, 17.424], [4.348, 9.606, 21.376], [8.227, 6.881, 21.821], [2.969, 0.706, 21.254], [2.702, 4.136, 21.657], [6.416, 3.653, 20.18], [10.031, -0.8, 25.093], [8.28, 3.298, 25.519], [4.779, 3.297, 25.526], [9.977, 7.59, 19.867], [8.283, 0.492, 25.468], [1.283, 8.552, 25.517], [10.054, 5.757, 16.993], [6.501, 2.805, 17.55], [6.901, 8.977, 20.445], [10.03, 8.228, 23.704], [8.28, 8.55, 25.519], [4.78, 5.74, 25.469], [3.032, 4.447, 25.095], [10.028, 0.45, 23.508], [3.033, -0.803, 25.096], [1.278, 5.741, 25.462], [4.806, 1.621, 21.81], [1.277, 0.493, 25.466], [0.619, 9.209, 19.299], [10.099, 5.999, 21.361], [9.46, -0.249, 19.511], [6.531, -0.802, 25.095], [3.033, 2.978, 23.704], [8.279, 1.862, 23.993], [7.676, 8.183, 17.839], [6.527, 2.978, 23.706], [3.033, 0.451, 23.513], [4.781, 8.548, 25.522], [0.044, 3.894, 18.161], [6.526, 5.701, 23.513], [2.373, 7.95, 19.283], [6.528, 8.229, 23.703], [1.791, 2.14, 21.852], [10.03, 5.7, 23.509], [8.28, 7.113, 23.993], [6.529, 4.446, 25.097], [7.708, -0.43, 18.738], [3.054, 5.893, 20.546], [6.555, 7.038, 20.749], [4.882, 7.121, 21.851], [2.998, 7.882, 21.227], [1.284, 3.299, 25.519], [3.032, 5.701, 23.512], [4.784, 0.491, 25.471], [3.738, 3.484, 20.096], [8.282, 5.739, 25.463], [6.198, 6.723, 17.415], [3.167, 6.211, 18.575], [10.032, 2.976, 23.704], [4.781, 7.11, 23.994], [1.282, 1.862, 23.992], [10.032, 4.447, 25.092], [3.896, 2.626, 17.393], [6.123, 0.074, 21.531], [3.454, 0.021, 16.263], [4.78, 1.86, 23.996], [6.529, 0.452, 23.511], [5.066, -0.575, 16.207], [1.688, -0.798, 20.948], [2.364, 7.269, 16.839], [1.912, 4.759, 17.825], [7.198, 2.912, 14.784], [5.731, -0.086, 17.723], [2.232, 1.471, 17.729], [9.178, 6.826, 18.408], [8.0, 2.977, 20.676], [7.545, 3.532, 16.312], [3.898, 3.625, 14.547], [1.347, -0.077, 17.794], [3.515, 0.96, 19.227], [8.202, 8.363, 15.219], [0.458, 7.412, 14.763], [3.263, 4.04, 16.217], [7.47, 6.143, 19.049], [7.203, 5.318, 16.332], [10.388, -0.42, 14.962], [6.573, 1.03, 19.766], [5.067, 6.973, 19.028], [1.236, 2.355, 18.902], [1.849, 5.052, 15.228], [1.741, 2.448, 16.333], [4.394, 5.331, 17.009], [1.045, 6.436, 16.008], [9.852, 5.259, 19.379], [9.347, 9.318, 16.048], [8.444, 0.158, 16.928], [9.295, 3.263, 16.679]]}, "run_times": ["melt and quench of 2 cells with the learned potential PET-MAD, 64 runs (174 atoms): 2,381 to 6,620 s each on 4 vCPUs (AMD EPYC, Intel Xeon).", "r²SCAN relaxation, 127 runs (174 atoms): 99 to 1,526 s each on 16 vCPUs (AMD EPYC, Intel Xeon).", "HSE06 single point, 4 runs (174 atoms): 614 to 946 s each on 16 vCPUs (AMD EPYC, Intel Xeon)."]}